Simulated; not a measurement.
{"formula": "Ca2ScNbO6", "space_group": "P2_1/c", "property": "elastic stiffness", "method": {"name": "r²SCAN, from the stresses under strains of about 1% with the atoms relaxed, at 0 K", "program": "dft", "known_error": "In our tests of r²SCAN on semiconductors and insulators without moments, the bulk modulus was typically 6% from the measured one (167 crystals), and the shear modulus 4%, mostly too high (57)."}, "notes": ["The constants are the independent ones, in Voigt's notation, with x along a and y in the plane of a and b.", "The first three moduli are a polycrystal's, as Hill's means of Reuss's and Voigt's bounds, and they give the sound speeds and the Debye temperature. The hydrostatic bulk modulus is a single crystal's, in the limit of zero pressure. The minimum conductivity is Cahill's estimate of what vibrations alone would carry in the same solid fully disordered, at high temperature, and isn't the crystal's.", "An elastically stable crystal can still have unstable vibrations.", "The remaining notes are on the crystal's structure and ground state.", "In a wide-gap oxide of Ti, V, Nb, Ta, Mo or W, the gap in r²SCAN is typically 0 to 15% below the measured edge of absorption, by our tests."], "values": {"bulk_modulus_GPa": 166, "shear_modulus_GPa": 95.7, "young_modulus_GPa": 241, "poisson_ratio": 0.26, "elastically_stable": true, "elastic_constants_GPa": {"C11": 276, "C12": 120, "C13": 94.5, "C22": 304, "C23": 95.1, "C33": 300, "C44": 104, "C55": 89.7, "C66": 97.5, "C15": -1.0, "C25": 3.8, "C35": -7.0, "C46": 2.0}, "density_g_per_cm3": 4.28, "hydrostatic_bulk_modulus_GPa": 166, "bulk_modulus_bounds_GPa": [166, 167], "shear_modulus_bounds_GPa": [95.2, 96.1], "universal_anisotropy_index": 0.05, "bulk_over_shear_modulus": 1.74, "young_moduli_along_x_y_z_GPa": [216, 240, 256], "linear_compressibilities_along_x_y_z_per_TPa": [2.13, 1.79, 2.1], "longitudinal_sound_speed_km_per_s": 8.29, "transverse_sound_speed_km_per_s": 4.73, "mean_sound_speed_km_per_s": 5.25, "debye_temperature_K": 680, "minimum_lattice_thermal_conductivity_W_per_m_K": 1.9}, "structure": {"cell": {"a": 5.485, "b": 5.658, "c": 9.581, "beta": 124.96}, "sites": [["Ca", "4e", 0.2615, 0.0516, 0.7486], ["Sc", "2a", 0, 0, 0], ["Nb", "2d", 0.5, 0, 0.5], ["O", "4e", 0.1591, 0.0339, 0.2571], ["O", "4e", 0.2576, 0.6962, 0.0495], ["O", "4e", 0.3604, 0.2104, 0.0539]], "relaxed_in": "r²SCAN", "starting_structure": "a calculated one from the Materials Project"}, "ground_state": {"method": "r²SCAN", "program": "dft", "energy_above_hull_meV_per_atom": 0, "magnetic_order": "none"}, "run_times": {"this_property": ["r²SCAN relaxation in a fixed cell for the elastic constants, 9 runs (20 atoms, 72 k-points): from 9 s (1 step) to 29 s (4 steps) on 16 vCPUs (AMD EPYC), summing to 2.7 min."]}}